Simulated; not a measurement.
{"formula": "Ba2IrIn6", "space_group": "P-3m1", "property": "orbital make-up of the electronic states", "method": {"name": "r²SCAN, with Löwdin's projections of the states", "program": "our DFT code", "known_error": "In our tests on 61 crystals, our DFT code and VASP agreed within 0.05 eV on a centre and 1 point on a share nine times in ten, but another choice of orbitals often changes a share by 10 to 60% of itself, and typically moves a centre by 0.1 eV, or by 0.3 for an early metal's d and 0.7 for a metal's p."}, "notes": ["Our DFT code projects the states on free atoms' orbitals, made orthogonal by Löwdin's method, and our own script averages over energy, so counts and shares are approximate.", "A shell's centre is the mean energy of the middle 80% of its filled states, over all its element's atoms, and its marks are the means around their 10% and 90% points. Its count includes its share of the bonds, so a formally empty shell has one too.", "Energies are from the Fermi level, and states are counted down to −12 eV, or −17 for Ba 5p, In 5s and In 5p. A shell may have gaps between its marks, so its centre is a mean and needn't be a level. Weight in a distant band can pull a mark far out, and the centre too.", "Densities of states are of both spins, and are converged to about 5%, except beside narrow peaks and in dips. Those at the Fermi level are averaged over about 0.1 eV, so beside a steep edge they take in its tail.", "The rest of the states lies in shells that aren't named, such as most elements' outer s, or in no orbital, as between the atoms. Most metals' empty p shells aren't projected on, so their neighbours' counts and shares take in part of that weight.", "The empty d shell of Ba is projected on for the shares, and not for the counts.", "The d shell of Ba is wide enough to take in part of the neighbours' states, so its weight at the Fermi level can be too high.", "These states are calculated without spin–orbit coupling, which would split Ba 5p, In 5p and Ir 5d."], "values": {"filled_shells": {"Ba 5p": {"electrons_per_atom": 5.9, "centre_eV": -13.79, "lower_mark_eV": -14.1, "upper_mark_eV": -13.1}, "Ir 5d": {"electrons_per_atom": 8.2, "centre_eV": -2.29, "lower_mark_eV": -3.9, "upper_mark_eV": -1.0}, "In 5s": {"electrons_per_atom": 1.3, "centre_eV": -5.2, "lower_mark_eV": -7.8, "upper_mark_eV": -2.2}, "In 5p": {"electrons_per_atom": 2.1, "centre_eV": -2.49, "lower_mark_eV": -7.5, "upper_mark_eV": -0.4}}, "states_at_the_fermi_level_per_eV_per_atom": 0.5, "mean_states_per_eV_per_atom_in_ranges_from_the_fermi_level": {"−1.5 to 0 eV": 0.55, "−0.3 to 0 eV": 0.48, "0 to 0.3 eV": 0.53, "0 to 1.5 eV": 0.46}, "shares_at_the_fermi_level_percent": {"In 5p": 54, "Ba 5d": 21, "Ir 5d": 14, "In 5s": 6, "the rest": 4}, "states_at_the_fermi_level_per_eV_per_atom_of_its_element": {"Ba 5d": 0.49, "Ir 5d": 0.65, "In 5s": 0.049, "In 5p": 0.41}}, "structure": {"cell": {"a": 6.939, "c": 6.087}, "sites": [["Ba", "2d", "1/3", "2/3", 0.2015], ["Ir", "1a", 0, 0, 0], ["In", "6i", 0.1645, 0.8355, 0.6964]], "relaxed_in": "r²SCAN", "starting_structure": "a calculated one from the Alexandria database"}, "ground_state": {"method": "r²SCAN", "program": "our DFT code", "energy_above_hull_meV_per_atom": 89, "magnetic_order": "none"}, "notes_on_the_results": {"notes": ["Within 1.5 eV of the Fermi level the density of states, per eV and atom and averaged over about 0.1 eV, is highest (0.77) at −0.80 eV. Within 1.5 eV of the Fermi level it is lowest (0.33) at +1.25 eV."]}, "run_times": {"this_property": ["Our DFT code, r²SCAN single point with density of states, 2 runs (9 atoms, 6×6×6 k-mesh, 11×11×11 k-mesh for the density of states): 17 to 21 s each on 16 vCPUs (AMD EPYC).", "Of these, the runs added for the analysis of the shells (methods run: r²SCAN) used 5.6 vCPU-minutes.", "Of these, the runs added for the analysis of the Fermi level (methods run: r²SCAN) used 4.5 vCPU-minutes.", "A calculation may also rest on runs that weren't added for it."]}}